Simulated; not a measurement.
{"formula": "Y2IrO6", "space_group": "P4_2/mnm", "property": "dielectric response", "method": {"name": "r²SCAN finite displacements for the vibrations and the Born charges, by forces and Berry phases, and HSE06 perturbation theory for the electronic permittivity, at 0 K, in its magnetic order and averaged over that order's domains", "program": "dft", "known_error": "In our tests of this method on magnetic insulators in which HSE06 gave a value, most of them with a U, the electronic permittivity was typically 5% from the measured one (12 crystals, whose mean errors reached 10%), and the static one typically 7% (15, many measured at room temperature, whose mean errors reached 21%), but no tested crystal had a moment on a 4d or 5d metal."}, "notes": ["Perturbation theory here doesn't take r²SCAN with spin, so the electronic permittivity is HSE06's, on the same structure.", "The indices and the reflectance, at normal incidence, hold well below the gap and above the vibrations, and the polarisability is by Clausius and Mossotti's relation. A single permittivity is a mean over directions, and the single index and the reflectance follow from the mean electronic permittivity. The principal indices are listed lowest first, and the birefringence is their spread.", "Tensors have x along a and y in the plane of a and b, and a Born tensor is that of the atom at its site's listed position, with a row for each direction of the field. An element's sites are numbered in the structure's order.", "The listed frequencies are harmonic, at Γ and transverse, with each degenerate set given once. Stability away from Γ wasn't calculated.", "The values leave out spin–orbit coupling.", "The remaining notes are on the crystal's structure and ground state.", "With spin–orbit coupling a gap in r²SCAN is usually too narrow, so it needn't be nearer the real one than the gap without.", "The magnetic orders were compared without spin–orbit coupling, which is strong on Ir, and can change which is lowest.", "r²SCAN can choose the wrong magnetic order, or give one to a crystal that really has none."], "caution": "Some of these results are doubtful; see the notes after them.", "structure": {"cell": {"a": 4.944, "c": 9.927}, "sites": [["Y", "4e", 0, 0, 0.3318], ["Ir", "2a", 0, 0, 0], ["O", "4f", 0.2755, 0.2755, 0], ["O", "8j", 0.3155, 0.3155, 0.3552]], "relaxed_in": "r²SCAN", "starting_structure": "a calculated one from the Alexandria database"}, "values": {"static_permittivity": 22.0, "electronic_permittivity": 5.58, "ionic_permittivity": 16.4, "refractive_index": 2.36, "principal_refractive_indices": [2.342, 2.371, 2.371], "birefringence": 0.029, "reflectance_below_the_gap": 0.164, "electronic_polarisability_Å3_per_formula_unit": 17.5, "static_permittivity_tensor": [[23.1, 0, 0], [0, 23.1, 0], [0, 0, 19.8]], "electronic_permittivity_tensor": [[5.62, 0, 0], [0, 5.62, 0], [0, 0, 5.49]], "born_charges_e": [{"site": "Y", "mean": 4.69, "tensor": [[4.58, 0.52, 0], [0.52, 4.58, 0], [0, 0, 4.91]]}, {"site": "Ir", "mean": 6.77, "tensor": [[6.46, 0.44, 0], [0.44, 6.46, 0], [0, 0, 7.38]]}, {"site": "O1", "mean": -2.67, "tensor": [[-3.06, -1.91, 0], [-1.91, -3.06, 0], [0, 0, -1.9]]}, {"site": "O2", "mean": -2.7, "tensor": [[-2.38, -1.18, -0.91], [-1.18, -2.38, -0.91], [-0.64, -0.64, -3.35]]}], "infrared_active_frequencies_cm-1": [92, 135, 226, 227, 315, 329, 375, 411, 465, 530, 543, 652], "permittivity_that_each_adds": [0.24, 5.76, 1.12, 2.14, 1.07, 0.27, 1.88, 0.56, 0.57, 0.55, 2.07, 0.19], "other_optical_frequencies_cm-1": [63, 86, 126, 130, 171, 191, 219, 221, 246, 260, 299, 354, 360, 369, 388, 388, 472, 503, 540, 556, 581, 592, 726, 760, 765], "highest_polar_longitudinal_frequency_cm-1": 747}, "ground_state": {"method": "r²SCAN", "program": "dft", "energy_above_hull_meV_per_atom": 74, "magnetic_order": "antiferromagnetic"}, "notes_on_the_results": {"notes": ["Of the 16.4 that the ions add to the mean permittivity, 5.76 comes from the vibration at 135 cm⁻¹ (kinetic energy 62% Y, 24% O and 14% Ir), 2.14 from that at 227 cm⁻¹ (62% Y, 27% Ir and 11% O) and 2.07 from that at 543 cm⁻¹ (94% O). The lowest vibration that adds 0.1 or more is at 92 cm⁻¹ (61% Ir, 23% Y and 16% O), and adds 0.24. The polar vibrations' mean frequency, weighted by what each adds and taken over inverse squares, is 191 cm⁻¹.", "The lowest optical vibration's kinetic energy is 83% Y and 17% O, and the highest one's 99% O.", "Where the gap without exact exchange is narrow or closed, as it is here, HSE06's electronic permittivity can be far off.", "The structure's symmetry forbids piezoelectricity.", "For comparison, the crystal was relaxed again and calculated wholly in PBEsol, with a U of 2.5 eV on Ir. Its volume there is 1.2% smaller. Its gap on the k-mesh is then 0.45 eV. That gives a mean electronic permittivity of 9.54 and a static one of 25.7, with the lowest vibration at 58 cm⁻¹. That relaxation, and any run in PBEsol with phonons or Berry phases, count in this record's times, but not in its values.", "The remaining notes are on the crystal's structure and ground state.", "Another structure of this formula, one from Alexandria in space group P2_1/c, lies 36 meV per atom below the crystal.", "The ground state's band edges weren't searched for again with spin–orbit coupling, so its gap with that may be too wide.", "Without a U, the gap in r²SCAN of a compound with moments on an open d shell can be several times too narrow."]}, "run_times": {"this_property": ["r²SCAN finite-difference Γ-point phonons with their ground state (36 atoms, 90 k-points, spin-polarised): 24 min on 16 vCPUs (Intel Xeon).", "r²SCAN single point with Berry-phase polarisation, 25 runs (36 atoms, 144 k-points, spin-polarised): 51 s to 4.3 min each on 16 vCPUs, summing to 56 min.", "HSE06 single point (36 atoms, 24 k-points, spin-polarised): 2.4 min on 16 vCPUs (Intel Xeon).", "HSE06 DFPT permittivity and Born charges with their ground state (36 atoms, 24 k-points, further k-points of its own for the field's response, spin-polarised): 24 min on 32 vCPUs (Intel Xeon).", "PBEsol+U single point, 6 runs (36 atoms, 24 k-points, spin-polarised): 23 to 39 s each on 4 vCPUs (AMD EPYC), summing to 3.2 min.", "PBEsol+U single point, 2 runs (36 atoms, spin-polarised): 16 s (90 k-points) and 26 s (128 k-points) on 16 vCPUs (AMD EPYC).", "PBEsol+U search for the lowest filling of the orbitals (36 atoms, 8 k-points, spin-polarised, light settings): 16 s on 4 vCPUs (AMD EPYC).", "PBEsol+U relaxation (36 atoms, 36 k-points, spin-polarised, 5 steps): 19 s on 16 vCPUs (AMD EPYC).", "PBEsol+U single point with band energies, 3 runs (36 atoms, 90 k-points, spin-polarised): from 17 s (bands at 7 k-points) to 44 s (bands at 73 k-points) on 16 vCPUs (AMD EPYC), summing to 83 s.", "PBEsol+U DFPT Γ-point phonons, permittivity and Born charges with their ground state (36 atoms, 90 k-points, 144-point k-mesh for the density and further k-points of its own for the field's response, spin-polarised): 16 min on 32 vCPUs (Intel Xeon).", "Together these used 44 vCPU-hours."]}}